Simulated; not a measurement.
{"formula": "CdZnTe2", "space_group": "P-4m2", "property": "a calculation that gave no result", "of": {"calculation": "a search for hops corrected by DFT", "settings": {"ion": "Te", "by": "vacancy", "directions": 1}}, "method": {"name": "a search for hops corrected by DFT, for the crystal as relaxed in r²SCAN+rVV10", "program": "UPET 0.3.1, and the DFT code"}, "notes": ["The remaining notes are on the crystal's structure and ground state.", "The gap in r²SCAN+rVV10 is typically 20 to 30% too narrow, by our tests.", "With spin–orbit coupling a gap in r²SCAN+rVV10 is usually too narrow, so it needn't be nearer the real one than the gap without."], "structure": {"cell": {"a": 4.436, "c": 6.346}, "sites": [["Cd", "1a", 0, 0, 0], ["Zn", "1c", 0.5, 0.5, 0.5], ["Te", "2g", 0, 0.5, 0.2705]], "relaxed_in": "r²SCAN+rVV10", "starting_structure": "an ordered model of a disordered alloy, made by putting other elements into a structure from the Materials Project or the Crystallography Open Database and relaxing it with the learned potential PET-OMat"}, "ground_state": {"method": "r²SCAN+rVV10", "program": "dft", "energy_above_hull_meV_per_atom": 12, "magnetic_order": "none"}, "notes_on_the_results": {"notes": ["No barrier is given for Te by vacancies, since DFT moves the vacancy's atoms so far from the learned potential's places that it may be another one. The search ran in the learned potential PET-MAD, in a supercell of 64 atoms that repeats every 12.7 Å, with the crystal's lattice held. The vacancy is made by removing Te²⁻, against a uniform background charge. Energies are counted from the vacancy's lowest form, and the potential's values, in the same supercell, are in brackets. Those come from structures that the potential relaxed and DFT didn't. The hop calculated in r²SCAN+rVV10 is one of 4.44 Å along a, with its saddle at 3.16 eV (1.70). DFT's steps broke off before they had settled the saddle at 3.16 eV, so that energy is only the last step's, and is no result. The potential's own energies, on structures that it relaxed and DFT didn't, give 1.70 eV in this supercell. Taken as they stand, DFT's give a path along a, or along a like direction in a separate row at 3.16 eV. That figure comes from a run that broke down, so it is no result. The potential's own figures are also in doubt, since the top of a hop that may decide the barrier changes from 1.70 to 1.39 eV between supercells of 64 and 256 atoms. Within one search, any second potential only recalculates the energies, with no atom moved, and its figures aren't given here.", "The remaining notes are on the crystal's structure and ground state.", "Another structure of this formula, one from the Materials Project in space group I-42d, lies 8 meV per atom below the crystal."]}, "run_times": {"this_calculation": ["The learned potential PET-MAD, relaxations and nudged elastic bands for a vacancy's hops (63 atoms, at least 4 paths, minima and saddles relaxed again with 255 atoms): 6.5 min on 16 vCPUs (AMD EPYC).", "The learned potential PET-MAD, finite-difference Hessian to precondition DFT's steps, 2 runs (63 atoms): 34 to 35 s each on 4 vCPUs (Intel Xeon).", "r²SCAN+rVV10 single point, 21 runs (63 atoms, 1 k-point, charged cell): 13 to 21 s each on 16 vCPUs (AMD EPYC), summing to 6.2 min.", "Together these used 3.5 vCPU-hours."]}}